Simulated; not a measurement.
{"formula": "Ta3Fe8Ga", "space_group": "P3m1", "property": "plasma frequency and Fermi velocity", "method": {"name": "r²SCAN", "program": "The DFT code and BoltzTraP2 26.3.1", "known_error": "In our tests on 28 metals, its plasma frequencies missed the measured ones by 13% in the median and were mostly too high, most of all in the magnets Fe and FeSn, at 1.7 and 2.6 times the measured."}, "notes": ["BoltzTraP2 interpolated the bands from 419 irreducible k-points. The sums over the Fermi surface are at 300 K, without spin–orbit coupling. The plasma frequency is Drude's, unscreened. All electrons are taken to have one mean free path λ, which isn't calculated. Correlations that make electrons heavier are left out.", "These are the figures of the magnetic order that is given, and can change much with that order.", "The remaining notes are on the crystal's structure and ground state.", "r²SCAN puts the magnetic metals Cr, Fe and Co too low in energy beside many of their compounds, so one that has been made can seem unstable, most of all where that element is among its competing phases.", "r²SCAN can give a metal moments that are too large, or that the real one lacks, and can choose the wrong order."], "values": {"plasma_frequency_eV": 2.29, "rms_fermi_velocity_1e5_m_per_s": 2.2, "resistivity_times_mean_free_path_1e-16_ohm_m2": 22.1, "lowest_plasma_frequency_eV": 2.06, "highest_plasma_frequency_eV": 2.4, "resistivity_times_mean_free_path_along_best_axis_1e-16_ohm_m2": 20.4, "resistivity_times_mean_free_path_along_worst_axis_1e-16_ohm_m2": 26.5, "spin_polarisation_of_current_percent": -6}, "structure": {"cell": {"a": 4.83, "c": 7.838}, "sites": [["Ta", "1a", 0, 0, 0], ["Ta", "1a", 0, 0, 0.3819], ["Ta", "1b", "1/3", "2/3", 0.5105], ["Fe", "1c", "2/3", "1/3", 0.4414], ["Fe", "1c", "2/3", "1/3", 0.9422], ["Fe", "3d", 0.4967, 0.5033, 0.1929], ["Fe", "3d", 0.8351, 0.1649, 0.6922], ["Ga", "1b", "1/3", "2/3", 0.885]], "relaxed_in": "r²SCAN", "starting_structure": "a calculated one, made by putting other elements into a structure from the Materials Project or the Crystallography Open Database and relaxing it with the learned potential PET-OMat"}, "ground_state": {"method": "r²SCAN", "program": "dft", "energy_above_hull_meV_per_atom": 60, "magnetic_order": "ferrimagnetic"}, "notes_on_the_results": {"notes": ["The plasma frequency is 2.40 eV in the ab plane and 2.06 along c, with a root mean square of 2.29.", "The resistivity times λ is 20.4 × 10⁻¹⁶ Ω m² in the ab plane and 26.5 along c, with a harmonic mean of 22.1.", "The mean plasma frequency is 1.57 eV for the majority spin and 1.66 eV for the minority spin, which add in squares. In these sums the two spins have 0.29 and 0.26 states per eV and atom, with root-mean-square velocities of 2.08 and 2.33 × 10⁵ m/s. With one relaxation time, the current's spin polarisation is 6%, in favour of the minority spin."]}, "run_times": {"this_property": ["r²SCAN single point with band energies, 6 runs (12 atoms, 800 k-points, spin-polarised): from 39 s (bands at 69 k-points) to 83 s (bands at 320 k-points) on 16 vCPUs (AMD EPYC), summing to 5.9 min.", "BoltzTraP2, band interpolation and Boltzmann transport, 3 runs (12 atoms, 16 bands): from 8 s (69 irreducible k-points) to 10 s (419 irreducible k-points) on 4 vCPUs (AMD EPYC), summing to 28 s.", "Together these used 97 vCPU-minutes."]}}